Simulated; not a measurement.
{"material": "HfO2 with N on 3.12% of the anion sites and compensating vacancies on 1.56% of the O sites, as a (001) film at -2% biaxial strain", "series": ["Fluorite oxides with 2 N on anion sites and 1 anion vacancy, in a cell of 32 formula units, as a (001) film at -2% strain: the host changes", "HfO2 with 2 N on anion sites and 1 anion vacancy, in a cell of 32 formula units, as a (001) film: the strain changes"], "method": "Plane-wave PAW DFT in our DFT code, with static nuclei, in a neutral periodic cell of 32 formula units, Hf32O61N2. Structures were searched with the learned potential PET-MAD, which also proposed the steps, and relaxed on r²SCAN+rVV10's forces at the k-point (¼, ¼, ¼). Values in r²SCAN, PBEsol and LDA are each relaxed again in that functional, on its own lattice, and HSE06's are single points on the r²SCAN+rVV10 structures. Energies, gaps and charges are taken on four k-points that include Γ, after a search for lower electronic states, which also tries spin in the main method, and in the others if the gap is narrow. A gap is between the last filled and the first empty level there, a defect's included. The smooth cutoff is centred at 570 eV, or 510 eV in HSE06. The film is a bulk cell with no surfaces, whose plane is held at this strain from the same composition's stress-free polar phase (positive is tensile). It can stretch and shear out of that plane. The polar phase's long axis is a, its polar and spacer layers alternate along b, and its polar axis is c. Space groups are those of the pure oxides. Each phase was tested for a plateau by relaxing its atoms further, towards 0.001 eV/Å, and then its cell if they moved, and any fall of over 0.5 meV per formula unit was kept. Coordinations are Hoppe's effective ones, with their weighted bond lengths. PET-MAD tried each compensating vacancy or guest anion on each site in turn, separately in each stress-free phase. The search for the tetragonal phase leans against forms in which Hf and Zr lose their eighth bond, and of two searches for a sevenfold phase, one that keeps it whole is preferred to one that half collapses. Each rival phase is clamped to the same plane, in the lowest of the orientations that fit it best. The polar phase has the film's named orientation, and is listed again in its own lowest one, which is the fair match for its rivals. Lattices are in the first one's axes. The orientations that are tried follow the pure phase's shape and symmetry, so with dopants or vacancies an untried one can lie lower. The other methods keep the main one's orientations, which needn't be their lowest, as the functionals differ in how far they favour a denser one. A phase that wasn't found may last in an orientation that fits less well. Two cells' levels are lined up by the mean electrostatic potential at their O atoms. There is no vibrational, surface or interface energy.", "known_errors": ["The checks against measurements give mean differences, for r²SCAN+rVV10 unless another method is named. Our marks were set beforehand. A value's is in brackets, and changes between compositions or stresses have to be within 50% of their size, with 80% going the right way.", "The polar phase's lattice constants, against measured ones of HfO2 with Ce, Y or Zr and of ZrO2: 0.6% off on 16 values (mark 1%). This met our marks.", "The HSE06 gap, against a film of Hf0.5Zr0.5O2: 6% too high on 1 value (mark 10%). This met our marks.", "The tetragonal phase's energy over the monoclinic's at 0 K, against the heats of that change in hot HfO2 and ZrO2: 28% too high on 2 values (mark 30%); the change is 98% off. This missed our marks.", "Whether the dopants with which one lab found a high remanent polarisation (Y, La, Sr, Ba, Nd, Sm and Er) favour polar over monoclinic HfO2, at 6.25%, more than those with a low one (Al, Ga, In, Mg, Co and Ni): 42 of 42 pairs go the right way. This met our marks. The order within either group wasn't tested.", "Which way HfO2's phases move with more Y, Sr, Ba, Mg or Ce, against experiment: 5 of 6 go the right way. This met our marks. The wrong one is Mg's.", "Other dopants weren't checked, nor the effects of vacancies or strain.", "VASP's r²SCAN+rVV10 differs by 6% on 23 energies (of 36 meV per formula unit on average).", "In undoped crystals, on 33 energies (of 47 meV per formula unit on average), the differences from the RPA are 6% for r²SCAN+rVV10, 33% for r²SCAN, 13% for PBEsol, 35% for LDA and 50% for HSE06.", "A doped cell's stress-free phases are searched twice, the second time harder. So a lower form may remain.", "Another quasi-random arrangement of the dopants changed 84 energies between phases by 24% on average, and 28 meV per formula unit at most."], "doubts": ["Some of these results are doubtful; see the notes after them."], "energy_over_the_polar_phase_meV_per_formula_unit": {"monoclinic (P2₁/c)": {"r²SCAN+rVV10": -40.6, "r²SCAN": -56.5, "PBEsol": -54.0, "LDA": -43.1, "HSE06": -60.9, "methods_agree_on_the_sign": "yes"}, "antipolar orthorhombic (Pbca)": {"r²SCAN+rVV10": -49.5, "r²SCAN": -45.2, "PBEsol": -45.4, "LDA": -48.3, "HSE06": -53.7, "methods_agree_on_the_sign": "yes"}, "tetragonal (P4₂/nmc)": {"r²SCAN+rVV10": 47.8, "r²SCAN": 49.4, "PBEsol": 44.2, "LDA": 38.5, "HSE06": 38.9, "methods_agree_on_the_sign": "yes"}, "non-polar orthorhombic (Pbcn)": {"r²SCAN+rVV10": 60.0, "r²SCAN": 17.3, "PBEsol": 57.7, "HSE06": -8.8, "methods_agree_on_the_sign": "no among these, but there is no value in LDA"}, "best-oriented polar": {"r²SCAN+rVV10": -27.4, "r²SCAN": -26.5, "PBEsol": -26.1, "LDA": -27.4, "HSE06": -36.3, "methods_agree_on_the_sign": "yes"}}, "lowest_of_these": {"r²SCAN+rVV10": "antipolar", "r²SCAN": "monoclinic", "PBEsol": "monoclinic", "LDA": "antipolar", "HSE06": "monoclinic"}, "changes": {"from": "HfO2 with N on 3.12% of the anion sites and compensating vacancies on 1.56% of the O sites, as a (001) film at 0% biaxial strain", "the monoclinic (P2₁/c) phase's energy over that of the polar phase in the film's named orientation, in meV per formula unit": {"r²SCAN+rVV10": 5.0, "r²SCAN": 3.8, "PBEsol": 5.6, "LDA": 6.9, "HSE06": 4.4, "methods_agree_on_the_sign": "yes"}, "the antipolar orthorhombic (Pbca) phase's energy over that of the polar phase in the film's named orientation, in meV per formula unit": {"r²SCAN+rVV10": -34.7, "r²SCAN": -33.5, "PBEsol": -33.0, "LDA": -34.4, "HSE06": -42.2, "methods_agree_on_the_sign": "yes"}, "the tetragonal (P4₂/nmc) phase's energy over that of the polar phase in the film's named orientation, in meV per formula unit": {"r²SCAN+rVV10": -12.0, "r²SCAN": -10.4, "PBEsol": -12.1, "LDA": -16.2, "HSE06": -19.5, "methods_agree_on_the_sign": "yes", "note": "In the other case the tetragonal cell has lost many of its eighth bonds."}, "the best-oriented polar phase's energy over that of the polar phase in the film's named orientation, in meV per formula unit": {"r²SCAN+rVV10": -27.4, "r²SCAN": -26.5, "PBEsol": -26.1, "LDA": -27.4, "HSE06": -36.3, "methods_agree_on_the_sign": "yes"}, "the polar phase's gap, in eV": {"r²SCAN+rVV10": 0.04, "r²SCAN": 0.06, "PBEsol": 0.01, "LDA": 0.01, "HSE06": 0.06, "methods_agree_on_the_sign": "too close to tell"}, "the polar phase's last filled and first empty levels, in eV": {"HSE06": [-0.03, 0.03]}}, "phases": {"polar orthorhombic (Pca2₁)": {"search": "PET-MAD relaxed 17 starts, of which 17 kept this phase, and r²SCAN+rVV10 refined 1.", "r²SCAN+rVV10": {"a_b_c_A": [5.123, 4.919, 5.13], "angles_deg": [90.1, 89.7, 90.0], "volume_per_cation_site_A3": 32.32, "by_element": {"Hf": {"coordination": 6.7, "bond_A": 2.115, "bader_charge_e": 2.71}, "O": {"coordination": 3.4, "bond_A": 2.113, "bader_charge_e": -1.36}, "N": {"coordination": 3.9, "bond_A": 2.105, "bader_charge_e": -1.73}}, "mean_anion_shifts_from_fluorite_A": {"tetragonal_along_a": 0.326, "polar_along_c": 0.286, "antipolar_along_c": 0.285}, "mean_stress_in_the_plane_GPa": -10.5, "rms_shift_from_the_pure_phase_A": 0.09}, "r²SCAN": {"a_b_c_A": [5.138, 4.931, 5.143], "angles_deg": [90.1, 89.7, 90.0]}, "PBEsol": {"a_b_c_A": [5.12, 4.919, 5.129], "angles_deg": [90.1, 89.7, 90.0]}, "LDA": {"a_b_c_A": [5.075, 4.88, 5.088], "angles_deg": [90.1, 89.7, 90.0]}, "gap_eV": {"r²SCAN+rVV10": 3.86, "r²SCAN": 3.94, "PBEsol": 3.43, "LDA": 3.4, "HSE06": 4.86}, "lowest_sites_found": [{"what": "N", "bonded_sites": ["Hf", "Hf", "Hf", "Hf"], "nearest_vacancy_A": 4.1}, {"what": "anion vacancy", "bonded_sites": ["Hf", "Hf", "Hf"]}, {"what": "N", "bonded_sites": ["Hf", "Hf", "Hf", "Hf"], "nearest_vacancy_A": 2.5}]}, "monoclinic (P2₁/c)": {"search": "PET-MAD relaxed 20 starts, of which 20 kept this phase, and r²SCAN+rVV10 refined 4.", "r²SCAN+rVV10": {"a_b_c_A": [5.123, 4.919, 5.349], "angles_deg": [98.2, 89.9, 90.0], "volume_per_cation_site_A3": 33.36, "by_element": {"Hf": {"coordination": 6.6, "bond_A": 2.107, "bader_charge_e": 2.7}, "N": {"coordination": 3.8, "bond_A": 2.111, "bader_charge_e": -1.75}, "O": {"coordination": 3.4, "bond_A": 2.106, "bader_charge_e": -1.36}}, "mean_stress_in_the_plane_GPa": -10.3}, "r²SCAN": {"a_b_c_A": [5.138, 4.931, 5.372], "angles_deg": [98.2, 89.9, 90.0]}, "PBEsol": {"a_b_c_A": [5.12, 4.919, 5.355], "angles_deg": [98.4, 89.9, 90.0]}, "LDA": {"a_b_c_A": [5.075, 4.88, 5.307], "angles_deg": [98.5, 89.9, 90.0]}, "gap_eV": {"r²SCAN+rVV10": 3.92, "r²SCAN": 3.99, "PBEsol": 3.5, "LDA": 3.45, "HSE06": 4.91}, "last_filled_and_first_empty_levels'_shifts_from_the_polar_phase_eV": {"HSE06": [0.06, 0.11]}, "lowest_sites_found": [{"what": "N", "bonded_sites": ["Hf", "Hf", "Hf", "Hf"], "nearest_vacancy_A": 3.9}, {"what": "N", "bonded_sites": ["Hf", "Hf", "Hf", "Hf"], "nearest_vacancy_A": 2.4}, {"what": "anion vacancy", "bonded_sites": ["Hf", "Hf", "Hf"]}]}, "antipolar orthorhombic (Pbca)": {"search": "PET-MAD relaxed 17 starts, of which 17 kept this phase, and r²SCAN+rVV10 refined 1.", "r²SCAN+rVV10": {"a_b_c_A": [5.123, 4.919, 5.231], "angles_deg": [90.3, 89.8, 90.0], "volume_per_cation_site_A3": 32.96, "by_element": {"Hf": {"coordination": 6.7, "bond_A": 2.132, "bader_charge_e": 2.71}, "O": {"coordination": 3.4, "bond_A": 2.13, "bader_charge_e": -1.37}, "N": {"coordination": 3.8, "bond_A": 2.115, "bader_charge_e": -1.73}}, "mean_stress_in_the_plane_GPa": -0.6}, "r²SCAN": {"a_b_c_A": [5.138, 4.931, 5.242], "angles_deg": [90.3, 89.8, 90.0]}, "PBEsol": {"a_b_c_A": [5.12, 4.919, 5.229], "angles_deg": [90.3, 89.8, 90.0]}, "LDA": {"a_b_c_A": [5.075, 4.88, 5.187], "angles_deg": [90.3, 89.8, 90.0]}, "gap_eV": {"r²SCAN+rVV10": 3.74, "r²SCAN": 3.82, "PBEsol": 3.34, "LDA": 3.29, "HSE06": 4.72}, "last_filled_and_first_empty_levels'_shifts_from_the_polar_phase_eV": {"HSE06": [0.08, -0.06]}, "lowest_sites_found": [{"what": "N", "bonded_sites": ["Hf", "Hf", "Hf", "Hf"], "nearest_vacancy_A": 2.5}, {"what": "anion vacancy", "bonded_sites": ["Hf", "Hf", "Hf"]}, {"what": "N", "bonded_sites": ["Hf", "Hf", "Hf", "Hf"], "nearest_vacancy_A": 4.1}]}, "tetragonal (P4₂/nmc)": {"search": "PET-MAD relaxed 18 starts, of which 18 kept this phase, and r²SCAN+rVV10 refined 4.", "r²SCAN+rVV10": {"a_b_c_A": [5.123, 4.919, 5.187], "angles_deg": [89.2, 90.5, 90.0], "volume_per_cation_site_A3": 32.68, "by_element": {"Hf": {"coordination": 6.6, "bond_A": 2.125, "bader_charge_e": 2.72}, "O": {"coordination": 3.4, "bond_A": 2.127, "bader_charge_e": -1.37}, "N": {"coordination": 3.9, "bond_A": 2.143, "bader_charge_e": -1.8}}, "mean_stress_in_the_plane_GPa": -5.2, "rms_shift_from_the_pure_phase_A": 0.24, "share_of_Hf_and_Zr_with_eight_bonds_of_those_that_vacancies_allow": 0.54}, "r²SCAN": {"a_b_c_A": [5.138, 4.931, 5.21], "angles_deg": [89.0, 90.7, 90.0]}, "PBEsol": {"a_b_c_A": [5.12, 4.919, 5.181], "angles_deg": [89.1, 90.6, 90.0]}, "LDA": {"a_b_c_A": [5.075, 4.88, 5.123], "angles_deg": [89.3, 90.4, 90.0]}, "gap_eV": {"r²SCAN+rVV10": 4.17, "r²SCAN": 4.18, "PBEsol": 3.67, "LDA": 3.66, "HSE06": 5.17}, "last_filled_and_first_empty_levels'_shifts_from_the_polar_phase_eV": {"HSE06": [0.34, 0.65]}, "lowest_sites_found": [{"what": "N", "bonded_sites": ["Hf", "Hf", "Hf", "Hf"], "nearest_vacancy_A": 4.9}, {"what": "anion vacancy", "bonded_sites": ["Hf", "Hf", "Hf", "Hf"]}, {"what": "N", "bonded_sites": ["Hf", "Hf", "Hf", "Hf"], "nearest_vacancy_A": 2.6}]}, "non-polar orthorhombic (Pbcn)": {"search": "PET-MAD relaxed 17 starts, of which 17 kept this phase, and r²SCAN+rVV10 refined 1.", "r²SCAN+rVV10": {"a_b_c_A": [5.123, 4.919, 5.711], "angles_deg": [90.2, 89.4, 90.0], "volume_per_cation_site_A3": 35.98, "by_element": {"Hf": {"coordination": 5.7, "bond_A": 2.073, "bader_charge_e": 2.71}, "O": {"coordination": 2.9, "bond_A": 2.076, "bader_charge_e": -1.37}, "N": {"coordination": 2.8, "bond_A": 2.012, "bader_charge_e": -1.68}}, "mean_stress_in_the_plane_GPa": -3.3}, "r²SCAN": {"a_b_c_A": [5.138, 4.931, 5.751], "angles_deg": [90.2, 89.7, 90.0]}, "PBEsol": {"a_b_c_A": [5.12, 4.919, 5.717], "angles_deg": [90.3, 89.3, 90.0]}, "gap_eV": {"r²SCAN+rVV10": 3.62, "r²SCAN": 3.63, "PBEsol": 3.36, "HSE06": 4.55}, "last_filled_and_first_empty_levels'_shifts_from_the_polar_phase_eV": {"HSE06": [0.12, -0.2]}, "lowest_sites_found": [{"what": "N", "bonded_sites": ["Hf", "Hf", "Hf"], "nearest_vacancy_A": 4.2}, {"what": "anion vacancy", "bonded_sites": ["Hf", "Hf", "Hf"]}, {"what": "N", "bonded_sites": ["Hf", "Hf", "Hf"], "nearest_vacancy_A": 4.0}]}, "best-oriented polar": {"search": "PET-MAD relaxed 18 starts, of which 18 kept this phase, and r²SCAN+rVV10 refined 1.", "r²SCAN+rVV10": {"a_b_c_A": [5.123, 4.919, 5.251], "angles_deg": [89.7, 89.7, 90.0], "volume_per_cation_site_A3": 33.08, "by_element": {"Hf": {"coordination": 6.7, "bond_A": 2.128, "bader_charge_e": 2.71}, "O": {"coordination": 3.4, "bond_A": 2.127, "bader_charge_e": -1.37}, "N": {"coordination": 3.8, "bond_A": 2.119, "bader_charge_e": -1.74}}, "mean_stress_in_the_plane_GPa": -1.5}, "r²SCAN": {"a_b_c_A": [5.138, 4.931, 5.266], "angles_deg": [89.7, 89.7, 90.0]}, "PBEsol": {"a_b_c_A": [5.12, 4.919, 5.248], "angles_deg": [89.7, 89.7, 90.0]}, "LDA": {"a_b_c_A": [5.075, 4.88, 5.202], "angles_deg": [89.7, 89.7, 90.0]}, "gap_eV": {"r²SCAN+rVV10": 3.88, "r²SCAN": 3.95, "PBEsol": 3.47, "LDA": 3.43, "HSE06": 4.88}, "last_filled_and_first_empty_levels'_shifts_from_the_polar_phase_eV": {"HSE06": [-0.04, -0.03]}}}, "r²SCAN+rVV10_structure_of_the_polar_phase": {"cell_A": [[10.246, 0.0, 0.0], [0.0, 9.839, 0.0], [0.049, -0.017, 10.26]], "fractional_positions": {"Hf": "0.0155 0.0101 0.9991; 0.0168 0.0106 0.5006; 0.9814 0.2392 0.2491; 0.9828 0.2401 0.7499; 0.0174 0.5099 0.9993; 0.0195 0.5099 0.5010; 0.9880 0.7446 0.2518; 0.9820 0.7420 0.7532; 0.2340 0.0090 0.2494; 0.2329 0.0109 0.7500; 0.2688 0.2408 0.9990; 0.2676 0.2377 0.4992; 0.2341 0.5088 0.2476; 0.2321 0.5096 0.7476; 0.2651 0.7424 0.0005; 0.2682 0.7406 0.4973; 0.5165 0.0081 0.9994; 0.5143 0.0084 0.5002; 0.4737 0.2221 0.2628; 0.4840 0.2414 0.7496; 0.5127 0.5191 0.9847; 0.5175 0.5118 0.4993; 0.4874 0.7323 0.2461; 0.4813 0.7431 0.7452; 0.7321 0.0094 0.2501; 0.7327 0.0098 0.7514; 0.7637 0.2412 0.9984; 0.7659 0.2400 0.4994; 0.7487 0.5166 0.2581; 0.7343 0.5105 0.7491; 0.7617 0.7352 0.0085; 0.7674 0.7449 0.5028", "O": "0.1303 0.1509 0.1251; 0.1151 0.1478 0.3745; 0.1303 0.1475 0.6251; 0.1192 0.1492 0.8749; 0.0674 0.4094 0.1804; 0.1845 0.4102 0.4291; 0.0648 0.4117 0.6810; 0.1859 0.4132 0.9316; 0.1318 0.6474 0.1256; 0.1222 0.6464 0.3743; 0.1305 0.6487 0.6249; 0.1181 0.6475 0.8753; 0.0618 0.9151 0.1802; 0.1830 0.9102 0.4320; 0.0628 0.9141 0.6855; 0.1843 0.9140 0.9326; 0.3760 0.0989 0.1214; 0.3807 0.1033 0.6280; 0.3691 0.1034 0.8748; 0.3362 0.3463 0.1767; 0.4339 0.3415 0.4297; 0.3159 0.3384 0.6823; 0.4361 0.3383 0.9307; 0.3774 0.6005 0.1184; 0.3724 0.5998 0.3702; 0.3793 0.6022 0.6222; 0.3667 0.6070 0.8692; 0.3156 0.8344 0.1840; 0.4396 0.8308 0.4372; 0.3132 0.8389 0.6804; 0.4344 0.8374 0.9309; 0.6245 0.1527 0.1271; 0.6225 0.1461 0.3773; 0.6306 0.1481 0.6258; 0.6185 0.1452 0.8756; 0.6785 0.4073 0.4204; 0.5659 0.4133 0.6789; 0.6796 0.4091 0.9267; 0.6243 0.6497 0.3792; 0.6308 0.6479 0.6252; 0.6185 0.6517 0.8706; 0.5663 0.9087 0.1796; 0.6864 0.9144 0.4332; 0.5643 0.9145 0.6857; 0.6866 0.9110 0.9364; 0.8772 0.1030 0.1247; 0.8688 0.1034 0.3748; 0.8797 0.1034 0.6248; 0.8690 0.1032 0.8747; 0.8048 0.3397 0.1791; 0.9304 0.3431 0.4268; 0.8156 0.3392 0.6792; 0.9331 0.3385 0.9319; 0.8891 0.6053 0.1292; 0.8749 0.6080 0.3804; 0.8815 0.6033 0.6274; 0.8664 0.6018 0.8792; 0.8118 0.8330 0.1893; 0.9362 0.8398 0.4340; 0.8139 0.8380 0.6845; 0.9333 0.8363 0.9367", "N": "0.3691 0.0982 0.3751; 0.6263 0.6119 0.1295"}}, "notes_on_the_results": {"doubts": ["The cell that is listed as tetragonal is so only on average. It has distorted with the cell's own period, and only 54% of the Hf and Zr that could have eight bonds keep them. An undistorted tetragonal phase would lie higher.", "In LDA, the Pbcn phase relaxed to a structure nearer to the monoclinic phase. It ended 0.16 Å rms from the pure monoclinic phase, with 0 atoms over 0.7 Å from its sites, and 25% of the way to the tetragonal phase."]}, "run_times": ["one phase's search with PET-MAD, and its r²SCAN+rVV10 relaxations in our DFT code, 10 runs (95 atoms): 716 to 4,534 s each on 8 vCPUs (AMD EPYC, Intel Xeon).", "tighter r²SCAN+rVV10 relaxations of the phases in our DFT code, 7 runs (95 atoms): 68 to 257 s each on 8 vCPUs (AMD EPYC 9755, Intel Xeon).", "one phase's r²SCAN+rVV10 relaxations in our DFT code as a clamped film, with starts and steps from PET-MAD, 6 runs (95 atoms): 183 to 2,360 s each on 8 vCPUs (AMD EPYC 9755, Intel Xeon).", "r²SCAN+rVV10 single points in our DFT code, with a search for lower electronic states and Bader charges (95 atoms): 2,364 s on 8 vCPUs (AMD EPYC 9755).", "the phases, bands and saddle relaxed again in r²SCAN, in our DFT code, with steps from PET-MAD (95 atoms): 3,649 s on 8 vCPUs (AMD EPYC 9755).", "tighter r²SCAN relaxations of the phases in our DFT code (95 atoms): 444 s on 8 vCPUs (AMD EPYC 9755).", "r²SCAN single points in our DFT code, with a search for lower electronic states (95 atoms): 1,196 s on 8 vCPUs (AMD EPYC 9755).", "the phases, bands and saddle relaxed again in PBEsol, in our DFT code, with steps from PET-MAD (95 atoms): 2,521 s on 8 vCPUs (AMD EPYC 9755).", "tighter PBEsol relaxations of the phases in our DFT code (95 atoms): 280 s on 8 vCPUs (AMD EPYC 9755).", "PBEsol single points in our DFT code, with a search for lower electronic states (95 atoms): 337 s on 8 vCPUs (AMD EPYC 9755).", "the phases, bands and saddle relaxed again in LDA, in our DFT code, with steps from PET-MAD (95 atoms): 2,003 s on 8 vCPUs (AMD EPYC 9755).", "tighter LDA relaxations of the phases in our DFT code (95 atoms): 340 s on 8 vCPUs (AMD EPYC 9755).", "LDA single points in our DFT code, with a search for lower electronic states (95 atoms): 209 s on 8 vCPUs (AMD EPYC 9755).", "HSE06 single points in our DFT code, with a search for lower electronic states (95 atoms): 88 s on one H100."]}